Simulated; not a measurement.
{"formula": "SiOF2", "space_group": "P2_1", "property": "Bader charges", "method": {"name": "r²SCAN+rVV10, with Bader's analysis of the density", "program": "our DFT code", "known_error": "In our tests on over 100 crystals, our DFT code's and VASP's mean charges of an element differed by 0.01 e in the median, and by about 0.3 e at most, in perchlorates, where our DFT code's match a calculation with all the electrons."}, "notes": ["A Bader charge is not an oxidation state: in a salt it's usually smaller, and in an alloy it also counts how the atoms share the space.", "Our own script averages the atoms' charges, and gives any maximum of the density on a bond between two like atoms of a non-metal or metalloid to those atoms.", "The remaining notes are on the crystal's structure and ground state.", "The gap of a halide in r²SCAN+rVV10 is typically 25 to 35% too narrow, by our tests."], "structure": {"cell": {"a": 4.903, "b": 8.21, "c": 5.259, "beta": 90.58}, "sites": [["Si", "2a", 0.0199, 0, 0.3174], ["Si", "2a", 0.3159, 0.7466, -0.0069], ["O", "2a", 0.1479, 0.8335, 0.2146], ["O", "2a", 0.1728, 0.5828, 0.8951], ["F", "2a", 0.1541, 0.4654, 0.4404], ["F", "2a", 0.2551, 0.1208, 0.3946], ["F", "2a", 0.3916, 0.2054, 0.9015], ["F", "2a", 0.3491, 0.8681, 0.7645]], "relaxed_in": "r²SCAN+rVV10", "starting_structure": "a calculated one from the Open Quantum Materials Database"}, "values": {"mean_charges_e": {"Si": 3.38, "O": -1.66, "F": -0.86}, "mean_basin_volumes_Å3": {"Si": 2.7, "O": 17.5, "F": 16.3}}, "ground_state": {"method": "r²SCAN+rVV10", "program": "our DFT code", "energy_above_hull_meV_per_atom": 20, "magnetic_order": "none"}, "notes_on_the_results": {"notes": ["The remaining notes are on the crystal's structure and ground state.", "The crystal lies 20 meV per atom above another structure of this formula, one from our own calculations in space group P2_12_12_1."]}, "run_times": {"this_property": ["Our DFT code, r²SCAN+rVV10 single point with Bader charges (16 atoms, 180 k-points): 11 s on 16 vCPUs (AMD EPYC)."]}}